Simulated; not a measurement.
{"formula": "RbCl", "space_group": "Fm-3m", "property": "the elastic constants, and the bulk, shear and Young's moduli, in HSE06+D3", "method": {"name": "small strains in HSE06, starting from the crystal as relaxed in HSE06+D3", "program": "dft", "run_in": "HSE06+D3", "as_run": ["The DFT code strained the relaxed crystal in HSE06+D3. Its stresses are corrected for a coarse k-mesh by runs of r²SCAN+rVV10."], "in_general": "The crystal is relaxed in HSE06, with D3 dispersion if its ground state is in HSE06+D3 or has layers, chains or molecules, and strained slightly along each independent direction, in its magnetic order. Each cell's atoms are relaxed on a coarse k-mesh, and r²SCAN's change of stress on a fine one corrects for that, except in magnetic, correlated or nearly gapless insulators. The moduli are Hill's means at 0 K. The DFT code relaxes the crystal and each strained cell's atoms, and gives the stresses. Our own scripts combine them and fit the constants."}, "notes": ["The DFT code strained the relaxed crystal in HSE06+D3. Its stresses are corrected for a coarse k-mesh by runs of r²SCAN+rVV10."], "caution": "Some of these results are doubtful; see the notes after them.", "values": {"bulk_modulus_in_HSE06+D3_in_GPa": 18, "shear_modulus_in_HSE06+D3_in_GPa": 9, "Young's_modulus_in_HSE06+D3_in_GPa": 23}, "structure": {"cell": {"a": 6.503}, "sites": [["Rb", "4a", 0, 0, 0], ["Cl", "4b", 0.5, 0.5, 0.5]], "relaxed_in": "HSE06+D3", "starting_structure": "a measured one from the Crystallography Open Database"}, "notes_on_the_results": {"notes": ["Elastic constants in GPa (atoms relaxed under strains of about 1%): C₁₁ = 46.6, C₁₂ = 4.2, C₄₄ = 4.4.", "A polycrystal, by Hill's mean: bulk modulus 18.3 GPa, shear modulus 8.7 GPa, Young's modulus 22.6 GPa, Poisson's ratio 0.29. The crystal is so anisotropic that the mean is only a rough guide, since Reuss's and Voigt's bounds put the shear modulus between 6.4 and 11.1 GPa.", "Held at the hybrid's lattice and not its own, and with its atoms relaxed, r²SCAN+rVV10 gives a bulk modulus of 20.6 GPa and a shear modulus of 8.9 GPa."]}, "run_times": {"this_calculation": ["r²SCAN+rVV10 relaxation in a fixed cell for the elastic constants, 3 runs (2 atoms, 7×7×7 k-mesh, 1 step): 4 to 6 s each on 4 vCPUs (Intel Xeon), summing to 16 s.", "HSE06+D3 relaxation in a fixed cell for the elastic constants, 2 runs (2 atoms, 4×4×4 k-mesh, 1 step): 3 to 4 s each on 16 vCPUs (Intel Xeon).", "r²SCAN+rVV10 single point for the elastic constants, 4 runs (2 atoms): from 2 s (4×4×4 k-mesh) to 4 s (7×7×7 k-mesh) on 4 vCPUs (Intel Xeon), summing to 12 s.", "Together these used 3.7 vCPU-minutes."]}}